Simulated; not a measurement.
{"formula": "Ta2MoCr", "space_group": "P4/mmm", "property": "optical response and colour of a metal", "method": {"name": "r²SCAN", "program": "dft", "known_error": "In our tests on 21 metals, its reflectance near 633 nm missed the measured one by 4 percentage points in the median, but by 19 to 28 in copper, TiN and AuAl₂, and in an earlier test by 38 in VN."}, "notes": ["The spectrum is that of independent particles, without local fields or spin–orbit coupling. The free electrons' damping isn't calculated, but taken as 0.1 eV. The transitions between bands are smeared by 0.1 eV, and their lifetimes, which would smooth peaks and dips, are left out.", "A reflectance is a flat surface's at normal incidence, and the colour is that of its mirror reflection in daylight. They and ε are means over polarisations. The film is free-standing and has that mean ε, and the sunlight is AM1.5G. The sphere is far smaller than the wavelength, and a value for a range is a mean over photon energy. The dip is the lowest clear local minimum from 390 to 750 nm, and its place is only rough.", "These are the figures of the magnetic order that is given, and can change much with that order. The plasma energy and colour can be far off if the moments are false.", "The lowest plasmon is taken as the first energy at which ε₁ rises through zero with an ε₂ under 2, or under 5 if that zero is sharp. The strongest peak of energy loss can lie far higher. Over 8 eV ε₁ often grazes zero, so the plasmon can be many eV wide, and another zero could have counted. Its energy hasn't been tested against measurement.", "The remaining notes are on the crystal's structure and ground state.", "r²SCAN puts the magnetic metals Cr, Fe and Co too low in energy beside many of their compounds, so one that has been made can seem unstable, most of all where that element is among its competing phases.", "r²SCAN can give a metal moments that are too large, or that the real one lacks, and can choose the wrong order."], "values": {"unscreened_plasma_energy_of_free_electrons_eV": 6.07, "least_unscreened_plasma_energy_over_polarisations_eV": 4.86, "polarisation_of_plasmon_and_onset": "across c", "lowest_plasmon_eV": 15.02, "interband_onset_eV": null, "reflectance_percent": {"450 nm": 53, "550 nm": 52, "633 nm": 52, "650 nm": 53}, "permittivity_at_633_nm": {"ε1": 1.9, "ε2": 19}, "dip_in_reflectance": {"wavelength_nm": 580, "reflectance_percent": 50}, "interband_ε2": {"0.5 eV": 57, "0.75 eV": 56, "1 eV": 40, "1.25 eV": 28, "1.5 eV": 20, "2 eV": 19, "3 eV": 23, "5 eV": 16}, "colour_CIELAB": {"L*": 77, "a*": 0, "b*": -1, "C*": 1}, "sunlight_absorbed_by_an_opaque_piece_percent": 37, "daylight_through_a_10_nm_film_percent": 21, "width_of_hyperbolic_range_eV": 0.0, "absorption_of_a_small_sphere_in_water_um2_per_um3": {"400 to 700 nm": 11, "700 to 1350 nm": 5.1}, "mean_interband_ε2_from_800_to_2500_nm": 39}, "structure": {"cell": {"a": 3.16, "c": 6.324}, "sites": [["Ta", "2g", 0, 0, 0.2561], ["Mo", "1c", 0.5, 0.5, 0], ["Cr", "1d", 0.5, 0.5, 0.5]], "relaxed_in": "r²SCAN", "starting_structure": "a calculated one from the Alexandria database"}, "ground_state": {"method": "r²SCAN", "program": "dft", "energy_above_hull_meV_per_atom": 85, "magnetic_order": "antiferromagnetic"}, "notes_on_the_results": {"notes": ["The free electrons' plasma energy is 6.07 eV (6.6 across c and 4.9 along c). The plasmon is given for light polarised across c, where the crystal conducts best. That polarisation's ε₁ first rises through zero at 1.71 eV, but with an ε₂ of 21 that is too damped to count as a plasmon. The lowest zero that is sharp, or has little loss, is the plasmon at 15.02 eV.", "For light polarised across c, the ε₂ of the transitions between bands is already over 1 at 0.3 eV, the lowest energy that is looked at, so no onset is given. A clear window, in which it stays under 1 just above the plasmon, is looked for only where the plasmon lies under 5 eV.", "The absorption of a small sphere of it in water has no strong, clear peak between 0.5 and 5 eV, but rises to 33 μm² per μm³ by 5 eV. The sphere's plasmon needs ε₁ near −3.5 and a small ε₂.", "From 4.20 eV to 4.52 eV, ε₁ is negative for one polarisation and positive for another, and that is the widest of several such stretches. But to count as hyperbolic it has to be larger in size than ε₂ in both, and no such range is 0.05 eV wide. Within that stretch it comes nearest at 4.32 eV, where ε is −3.1 + 17i across c and 0.89 + 17i along c."]}, "run_times": {"this_property": ["r²SCAN single point with independent-particle optics (8 atoms, 1,734 k-points, 867-point k-mesh for the optics, 135 bands, k·p interpolation between the k-points, spin-polarised): 73 s on 16 vCPUs (AMD EPYC)."]}}